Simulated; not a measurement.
{"formula": "Rh", "space_group": "Cmcm", "property": "Bader charges", "method": {"name": "r²SCAN, with Bader's analysis of the density", "program": "our DFT code", "known_error": "In our tests on over 100 crystals, our DFT code's and VASP's mean charges of an element differed by 0.01 e in the median, and by about 0.3 e at most, in perchlorates, where our DFT code's match a calculation with all the electrons."}, "notes": ["A Bader charge is not an oxidation state: in a salt it's usually smaller, and in an alloy it also counts how the atoms share the space.", "Our own script averages the atoms' charges, and gives any maximum of the density on a bond between two like atoms of a non-metal or metalloid to those atoms.", "Electrons between the atoms, as in an electride, count as an atom's unless the density has a maximum there."], "caution": "The crystal's structure or ground state is in some doubt; see the notes after the results.", "values": {"mean_charges_e": {"Rh": 0.0}, "mean_basin_volumes_Å3": {"Rh": 13.9}}, "structure": {"cell": {"a": 2.683, "b": 9.9, "c": 8.372}, "sites": [["Rh", "4c", 0, 0.0244, 0.25], ["Rh", "4c", 0, 0.7567, 0.25], ["Rh", "8f", 0, 0.3713, 0.0189]], "relaxed_in": "r²SCAN", "starting_structure": "a calculated one from the Open Quantum Materials Database"}, "ground_state": {"method": "r²SCAN", "program": "our DFT code", "energy_above_hull_meV_per_atom": 107, "magnetic_order": "none"}, "notes_on_the_results": {"notes": ["The remaining notes are on the crystal's structure and ground state.", "Another structure of this formula, a measured one (COD 9008482) in space group Fm-3m, lies 107 meV per atom below the crystal."]}, "run_times": {"this_property": ["Our DFT code, r²SCAN single point with Bader charges (8 atoms, 750 k-points): 27 s on 4 vCPUs (AMD EPYC)."]}}